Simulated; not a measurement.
{"formula": "CaBi3O4Br3", "space_group": "I4mm", "property": "refractive index and optical absorption", "method": {"name": "r²SCAN+rVV10 by independent particles, moved to HSE06's gap, without excitons, local fields, phonons or spin–orbit coupling", "program": "dft", "known_error": "In our tests on 54 crystals with direct gaps over 1.2 eV, it missed the refractive index measured below the gap by 3% on average, while Abbe numbers were about a quarter too high, and absorption near the edge was often only half the measured."}, "notes": ["Local fields would lower the index and the absorption most for light polarised perpendicular to its layers. In our tests on four layered semiconductors, that index less the one within the layers was 0.2 to 0.6 too high, so a large birefringence may be half the real one, and a small one many times too small or of the wrong sign. If p, d or f levels of Bi form a band edge, spin–orbit coupling mixes them, which can brighten a weak or forbidden transition, though not one that parity forbids, and can shrink the spread between polarisations.", "The onsets share the error of HSE06's gap. In our tests on 56 compounds of Tl, Pb or Bi, HSE06 without spin–orbit coupling missed the measured gap by 0.5 eV on average, and was usually too wide.", "Coordinates of k are in the reciprocal axes of the conventional cell.", "The remaining notes are on the crystal's structure and ground state.", "The gap in r²SCAN+rVV10 is typically 20 to 30% too narrow, by our tests.", "With spin–orbit coupling a gap in r²SCAN+rVV10 is usually too narrow, so it needn't be nearer the real one than the gap without."], "caution": "Some of these results are doubtful; see the notes after them.", "values": {"refractive_index_at_long_wavelengths": 2.36, "electronic_permittivity": 5.56, "refractive_index_at_589_nm": 2.49, "refractive_index_at_589_nm_by_polarisation": {"across c": 2.53, "along c": 2.41}, "birefringence_at_long_wavelengths": 0.114, "birefringence_at_589_nm": 0.125, "abbe_number": null, "onset_of_direct_absorption_at_1_per_μm_eV": 2.2, "onset_above_band_gap_eV": 0.4, "onset_of_direct_absorption_at_10_per_μm_eV": 3.86, "direct_absorption_at_589_nm_per_μm": 0.81, "efficiency_of_an_ideal_solar_cell_0.5_μm_thick_by_direct_absorption_percent": 16.2}, "structure": {"cell": {"a": 3.922, "c": 28.504}, "sites": [["Ca", "2a", 0, 0, 0], ["Bi", "2a", 0, 0, 0.2719], ["Bi", "2a", 0, 0, 0.4202], ["Bi", "2a", 0, 0, 0.6844], ["O", "4b", 0, 0.5, 0.2307], ["O", "4b", 0, 0.5, 0.4546], ["Br", "2a", 0, 0, 0.136], ["Br", "2a", 0, 0, 0.5528], ["Br", "2a", 0, 0, 0.8323]], "relaxed_in": "r²SCAN+rVV10", "starting_structure": "a calculated one, made by putting other elements into a structure from the Materials Project or the Crystallography Open Database and relaxing it with the learned potential PET-OMat"}, "ground_state": {"method": "r²SCAN+rVV10", "program": "dft", "energy_above_hull_meV_per_atom": 25, "magnetic_order": "none"}, "notes_on_the_results": {"notes": ["Every transition is moved up by 0.56 eV, which makes the least direct gap 1.89 eV, as in HSE06. The band gap in HSE06 is 1.80 eV, and without phonons nothing is absorbed between the two.", "The transition across r²SCAN+rVV10's least direct gap, at the zone-boundary point k = (0, 0, 1), is weak: its Kane energy 2|p|²/m is 0.25 eV, as a mean over polarisations (0.00 across c and 0.75 along c). The first transition at that point whose mean Kane energy is 1 eV or more lies 2.02 eV higher.", "Direct absorption that is under 1 per μm, but can still matter in a thick piece, begins at the least direct gap of 1.89 eV.", "Some polarisation reaches 1 per μm at 1.89 eV, and at 2.72 eV all of them do, a spread of 0.83 eV. By axis, it is first reached at 2.72 eV across c and 1.89 eV along c.", "Up to 9 eV, the mean ε₂, smoothed by 0.1 eV, has a peak of 9.5 at 5.8 eV.", "Light of 589 nm lies above the direct gap, so the index there is the real part of a complex one, which we haven't tested and which can change fast with the wavelength. The mean index rises by 0.0633 from 656 to 486 nm, for an Abbe number of 23.6, which doesn't count, since the crystal absorbs at or near those wavelengths.", "Sunlight (AM1.5G) offers 19.6 mA/cm² above the band gap of 1.80 eV, of which a film 500 nm thick on a mirror, with no reflection at its front, absorbs 11.8 by direct transitions. With only the radiative loss of a perfect absorber with that gap, a film's efficiency would be 16.2%.", "Spin–orbit coupling, which is left out, narrows the least direct gap by 0.29 eV, and may move the onsets by as much. The absorption at 589 nm could then be much stronger."]}, "run_times": {"this_property": ["HSE06 single point with band energies (11 atoms, 81 k-points, bands at 7 k-points): 30 s on 16 vCPUs (AMD EPYC).", "r²SCAN+rVV10 single point with independent-particle optics (11 atoms, 81 k-points, 98 bands, k·p interpolation between the k-points): 42 s on 4 vCPUs (AMD EPYC).", "r²SCAN+rVV10 single point with independent-particle optics (11 atoms, 81 k-points, 1 k-point for the optics, 21 empty bands): 26 s on 4 vCPUs (Intel Xeon).", "Together these used 13 vCPU-minutes."]}}